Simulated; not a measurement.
{"formula": "CuIn5Te8", "space_group": "C2", "property": "orbital make-up of the electronic states", "method": {"name": "r²SCAN+rVV10, with Löwdin's projections of the states", "program": "our DFT code", "known_error": "In our tests on 61 crystals, our DFT code and VASP agreed within 0.05 eV on a centre and 1 point on a share nine times in ten, but another choice of orbitals often changes a share by 10 to 60% of itself, and typically moves a centre by 0.1 eV, or by 0.3 for an early metal's d and 0.7 for a metal's p."}, "notes": ["Our DFT code projects the states on free atoms' orbitals, made orthogonal by Löwdin's method, and our own script averages over energy, so counts and shares are approximate.", "A shell's centre is the mean energy of the middle 80% of its filled states, over all its element's atoms, and its marks are the means around their 10% and 90% points. Its count includes its share of the bonds, so a formally empty shell has one too.", "Energies are from the valence-band top, and states are counted down to −12 eV, or −17 for In 5s, In 5p, Te 5s and Te 5p. A shell may have gaps between its marks, so its centre is a mean and needn't be a level. Weight in a distant band can pull a mark far out, and the centre too.", "The shares of the highest filled and the lowest empty state are means over any states that are degenerate with them. Those within 0.3 eV can differ, since a flatter band nearby can outweigh that state.", "The rest of the states lies in shells that aren't named, such as most elements' outer s, or in no orbital, as between the atoms. Most metals' empty p shells aren't projected on, so their neighbours' counts and shares take in part of that weight.", "These states are calculated without spin–orbit coupling, which would split In 5p and Te 5p.", "The remaining notes are on the crystal's structure and ground state.", "r²SCAN+rVV10 puts Cu's and Ag's filled d levels too high, so such a compound's gap is typically 0.6 to 1.1 eV too narrow, and can close.", "With spin–orbit coupling a gap in r²SCAN+rVV10 is usually too narrow, so it needn't be nearer the real one than the gap without."], "caution": "The crystal's structure or ground state is in some doubt; see the notes after the results.", "values": {"filled_shells": {"Cu 3d": {"electrons_per_atom": 9.8, "centre_eV": -1.89, "lower_mark_eV": -3.0, "upper_mark_eV": -0.6}, "In 5s": {"electrons_per_atom": 1.1, "centre_eV": -6.3, "lower_mark_eV": -11.5, "upper_mark_eV": -3.8}, "In 5p": {"electrons_per_atom": 1.7, "centre_eV": null, "lower_mark_eV": null, "upper_mark_eV": -1.6}, "Te 5s": {"electrons_per_atom": 1.7, "centre_eV": -11.22, "lower_mark_eV": -12.1, "upper_mark_eV": -7.3}, "Te 5p": {"electrons_per_atom": 4.3, "centre_eV": -2.73, "lower_mark_eV": -5.4, "upper_mark_eV": -0.9}}, "shares_within_0.3_eV_of_the_valence_band_top_percent": {"Te 5p": 69, "Cu 3d": 23, "In 5p": 3, "Te 5s": 1, "In 5s": 1, "the rest": 3}, "shares_within_0.3_eV_of_the_conduction_band_bottom_percent": {"Te 5p": 41, "In 5s": 40, "Te 5s": 7, "In 5p": 6, "Cu 3d": 1, "the rest": 6}, "shares_of_the_highest_filled_state_percent": {"Te 5p": 73, "Cu 3d": 21, "Te 5s": 1, "In 5p": 1, "the rest": 3}, "shares_of_the_lowest_empty_state_percent": {"In 5s": 44, "Te 5p": 35, "Te 5s": 12, "In 5p": 4, "Cu 3d": 1, "the rest": 4}}, "structure": {"cell": {"a": 8.762, "b": 12.396, "c": 8.753, "beta": 90.08}, "sites": [["Cu", "2a", 0, 0, 0], ["In", "2a", 0, 0.4883, 0], ["In", "2b", 0, 0.0085, 0.5], ["In", "2b", 0, 0.498, 0.5], ["In", "4c", 0.2384, 0.2486, 0.7585], ["Te", "4c", 0.0242, 0.6371, 0.7525], ["Te", "4c", 0.0275, 0.1271, 0.2319], ["Te", "4c", 0.2306, 0.8715, 0.9768], ["Te", "4c", 0.2476, 0.8598, 0.5271]], "relaxed_in": "r²SCAN+rVV10", "starting_structure": "a calculated one from the Materials Project"}, "ground_state": {"method": "r²SCAN+rVV10", "program": "our DFT code", "energy_above_hull_meV_per_atom": 0, "magnetic_order": "none"}, "notes_on_the_results": {"notes": ["Part of In 5p lies far down, among the s bands, which pull its lower mark down to −11.4 eV, and can pull its centre too, which comes out at −4.71 eV, so neither is given as a value.", "The remaining notes are on the crystal's structure and ground state.", "Only estimates put some other structures of this formula higher, so one may still be lower. They rest partly on a stored DFT result in our DFT code's r²SCAN, shifted by a fit to the scale of our DFT code's r²SCAN+rVV10, and partly on a structure that a learned potential relaxed, and DFT didn't."]}, "run_times": {"this_property": ["Our DFT code, r²SCAN+rVV10 single point with density of states (14 atoms, 4×4×4 k-mesh, 448-point k-mesh for the density of states): 1.9 min on 16 vCPUs (AMD EPYC)."]}}